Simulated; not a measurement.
{"formula": "Cu(NH3)2Br", "space_group": "C2/c", "property": "band gap", "method": {"name": "HSE06, without phonons or spin–orbit coupling, but for the values that name the coupling", "program": "dft", "known_error": "In our tests on 80 compounds of Cu or Ag, HSE06 missed the measured gap by 0.35 eV on average, and was usually too narrow."}, "values": {"band_gap_eV": 3.5, "gap_type": "direct", "valence_top_at": "Γ", "conduction_bottom_at": "Γ", "least_direct_gap_eV": 3.5, "band_gap_with_spin_orbit_eV": 3.5}, "structure": {"cell": {"a": 6.652, "b": 12.671, "c": 5.655, "beta": 114.31}, "sites": [["Cu", "4a", 0, 0, 0], ["N", "8f", 0.1731, 0.1236, 0.0924], ["H", "8f", 0.0856, 0.1915, 0.0773], ["H", "8f", 0.216, 0.3806, 0.7172], ["H", "8f", 0.2383, 0.3689, 1.0181], ["Br", "4e", 0, 0.3701, 0.25]], "relaxed_in": "r²SCAN+rVV10", "starting_structure": "a measured one from the Crystallography Open Database"}, "ground_state": {"method": "r²SCAN+rVV10", "program": "dft", "energy_above_hull_meV_per_atom": 21, "band_gap_eV": 2.32, "magnetic_order": "none"}, "notes_on_the_results": {"notes": ["Spin–orbit coupling doesn't change the gap in r²SCAN on this structure, and so is taken not to change HSE06's."]}, "run_times": {"this_property": ["HSE06 single point with band energies (20 atoms, 48 k-points, bands at 2 k-points): 22 s on 16 vCPUs (AMD EPYC).", "r²SCAN single point (20 atoms, 48 k-points): 5 s on 4 vCPUs (AMD EPYC).", "r²SCAN single point (20 atoms, 192 k-points): 10 s on 16 vCPUs (AMD EPYC).", "r²SCAN single point with band energies (20 atoms, 48 k-points, bands at 94 k-points): 8 s on 16 vCPUs (AMD EPYC).", "r²SCAN single point with band energies (20 atoms, 48 k-points, bands at 19 k-points): 11 s on 4 vCPUs (AMD EPYC).", "r²SCAN+SOC single point with band energies (20 atoms, 48 k-points, with a search for the band edges over many further k-points): 9 s on 16 vCPUs (AMD EPYC).", "Together these used 14 vCPU-minutes.", "Of these, the runs added for a study of the band edges with spin–orbit coupling (methods run: r²SCAN, r²SCAN+SOC) used 8.3 vCPU-minutes.", "A calculation may also rest on runs that weren't added for it."]}}